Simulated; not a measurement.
{"formula": "LaMg2AuSn", "space_group": "I4mm", "property": "Mössbauer parameters", "of": {"nucleus": "197Au"}, "method": {"name": "r²SCAN", "program": "dft", "known_error": "Those of linear gold(I) were 11 to 38% too small, and those of square-planar gold(III) up to 1.9 mm/s off, most of all where the measured one is near zero."}, "notes": ["Spin–orbit coupling is left out, which can move the gradients at and beside Au and Sn. In our tests it moved some heavy elements' by next to nothing, and Bi's in Bi₂Se₃ by over half.", "The line was fitted to shifts from −1.47 to +2.45 mm/s, so one outside that range may be further off."], "values": {"sites": {"Au": {"isomer_shift_mm_per_s": null, "quadrupole_splitting_mm_per_s": -1.15, "Vzz_1e21_V_per_m2": -10.8, "asymmetry": 0, "Vzz_axis": "along c (towards a neighbouring Sn)"}}}, "structure": {"cell": {"a": 4.488, "c": 12.33}, "sites": [["La", "2a", 0, 0, 0], ["Mg", "4b", 0, 0.5, 0.2502], ["Au", "2a", 0, 0, 0.373], ["Sn", "2a", 0, 0, 0.5947]], "relaxed_in": "r²SCAN", "starting_structure": "a calculated one from the Open Quantum Materials Database"}, "ground_state": {"method": "r²SCAN", "program": "dft", "energy_above_hull_meV_per_atom": 0, "magnetic_order": "none"}, "notes_on_the_results": {"notes": ["The parameters are for atoms at rest. Velocities are for the γ ray of 77.3 keV. The splitting has the sign of eQVzz, for the ground level's tabulated quadrupole moment Q of +547 mb (Stone, IAEA, INDC(NDS)-0833, 2021).", "At Au the isomer shift comes out as +4.86 mm/s.", "By Löwdin's projections in the DFT code, Au's d orbitals hold 9.74 electrons, and dxy + dx²−y² − (dxz + dyz)/2 − dz² is +0.02, with z along the axis of Vzz. These counts move charge from anions to cations, so they compare only between sites with like neighbours, and to about 0.03 electron. A positive imbalance makes Vzz more positive, but uneven p orbitals, which aren't counted, often outweigh it.", "The isomer shift is against a source in Pt, from the density at the nucleus by a straight line that is fitted to the measured shifts of 12 sites. It misses those by nearly a fifth of their range, so the shift isn't given as a value."]}, "run_times": {"this_property": ["r²SCAN single point with electric field gradients (5 atoms, 3,200 k-points): 52 s on 4 vCPUs (Intel Xeon).", "r²SCAN single point with electric field gradients on a coarser k-mesh as a check (5 atoms, 1,600 k-points): 46 s on 4 vCPUs (Intel Xeon).", "r²SCAN single point (5 atoms, 800 k-points): 18 s on 4 vCPUs (AMD EPYC).", "Together these used 7.7 vCPU-minutes."]}}